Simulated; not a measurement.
{"formula": "KCdSb", "space_group": "P4/nmm", "property": "self-trapping of a carrier as a small polaron", "of": {"carrier": "electron"}, "method": {"name": "r²SCAN+rVV10 supercell at one k-point, searched from several distortions in PBEsol, with the carrier's self-interaction avoided by taking its energy from an orbital of the distorted, neutral cell and its forces from a run with a twentieth of it", "program": "VASP 6.6.1, with our DFT code for the permittivities", "known_error": "In 34 cases in oxides and halides, of which only three were free holes, it agreed with measurement on whether a carrier traps itself."}, "notes": ["A starting distortion around a single atom was calculated for Cd and K, and for no other element.", "The values leave out spin–orbit coupling.", "The remaining notes are on the crystal's structure and ground state.", "A real form can lie above another if it is made at high pressure or temperature. DFT can also misrank two forms, as r²SCAN puts rutile above anatase, and hcp Co above bcc."], "caution": "The crystal's structure or ground state is in some doubt; see the notes after the results.", "structure": {"origin_choice": 2, "cell": {"a": 4.786, "c": 8.218}, "sites": [["K", "2c", 0.25, 0.25, 0.3431], ["Cd", "2a", 0.75, 0.25, 0], ["Sb", "2c", 0.25, 0.25, 0.7877]], "relaxed_in": "r²SCAN+rVV10", "starting_structure": "a calculated one from the Materials Project"}, "values": {"trapping_energy_eV": 0.0}, "ground_state": {"method": "r²SCAN+rVV10", "program": "our DFT code", "energy_above_hull_meV_per_atom": 6, "magnetic_order": "none"}, "notes_on_the_results": {"notes": ["The supercell has 48 atoms, and its images lie 12.6 Å apart. In that cell, at one mean-value k-point, away from Γ, VASP relaxed three starting distortions with PBEsol, in which none bound the electron, and then the likeliest of them with r²SCAN+rVV10. In r²SCAN+rVV10, at that k-point, the undistorted cell's lowest empty orbital is 74% on Cd, 19% on Sb and 6% on K, counting only what lies within spheres about the atoms, which would miss much of it if it is s-like.", "No self-trapped electron was found. From the likeliest starting structure it spread too far to count as localised in both functionals, even when the forces that it exerts on the atoms were artificially increased. So the trapping energy is given as 0. A large polaron, wider than the cell, isn't ruled out.", "The remaining notes are on the crystal's structure and ground state.", "The crystal lies 6 meV per atom above another structure of this formula, one built by analogy with a form of NaCdSb, in space group Pnma.", "In r²SCAN+rVV10, a gap as narrow as this crystal's is often half the real one, or less."]}, "run_times": {"this_property": ["Our DFT code, r²SCAN single point, 2 runs (6 atoms): 9 s (75 k-points) and 17 s (486 k-points) on 4 vCPUs.", "Our DFT code, r²SCAN single point with band energies, 4 runs (6 atoms, 256 k-points): from 11 s (bands at 4 k-points) to 20 s (bands at 126 k-points) on 4 vCPUs (AMD EPYC), summing to 58 s.", "Our DFT code, r²SCAN DFPT permittivity and Born charges with their ground state (6 atoms, 75 k-points): 4.0 min on 4 vCPUs (AMD EPYC).", "Our DFT code, r²SCAN DFPT Γ-point phonons with their ground state (6 atoms, 75 k-points): 8.1 min on 4 vCPUs (AMD EPYC)."]}}